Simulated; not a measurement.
{"formula": "Sr2AlNbO6", "space_group": "Fm-3m", "property": "lattice thermal conductivity", "of": {"temperature_K": 300}, "method": {"name": "the phonons' Boltzmann equation with three-phonon, four-phonon and isotope scattering, and wave-like tunnelling between branches, on forces from r²SCAN", "program": "The DFT code, phono3py 4.13 and FourPhonon 1.3, with our own scripts for the force constants", "known_error": "In our test of r²SCAN near 300 K on 44 crystals that are bonded in three dimensions, it lay typically 13% above single crystals' measured values and 50% above polycrystals', and one in ten was off by a factor of 2."}, "notes": ["The crystal is taken as perfectly ordered, and any mixing of its elements on one kind of site, as in a solid solution, would usually lower the conductivity, and greatly if their masses differ widely.", "The conductivity is a mean over directions, for the perfect lattice as it is at 0 K, whether or not that survives to this temperature.", "The force constants were fitted to the forces in 52 randomly displaced supercells, with Born charges found by perturbation theory with r²SCAN.", "The strongest bonds set the cubic forces' share, which says little of a loosely held atom.", "The carriers' medians are weighted by the heat that each mode carries, and that of the free path needn't be the product of the other two. These medians follow whichever modes still carry the heat, so more scattering can raise them.", "Branches are counted from the lowest at each wavevector.", "The phonons' mesh has 729 wavevectors, and a listed mode's share of the heat is that of all its equivalent wavevectors together. The modes nearest Γ also stand for the longer waves that the mesh misses, so their shares, and those of the lowest frequencies, depend on the mesh. The four-phonon rates are sampled at random, so the lifetime and share of a mode that is scattered mostly that way can be far off.", "Tunnelling between branches is in the conductivity, and is left out of the shares of the heat and of the medians.", "Wavevectors q are in the reciprocal axes of the conventional cell.", "The remaining notes are on the crystal's structure and ground state.", "In a wide-gap oxide of Ti, V, Nb, Ta, Mo or W, the gap in r²SCAN is typically 0 to 15% below the measured edge of absorption, by our tests."], "values": {"conductivity_W_per_m_K": 9.0, "isotopically_pure_conductivity_W_per_m_K": 9.1, "conductivity_in_100_nm_grains_W_per_m_K": 7.6, "frequency_below_which_heat_is_carried_in_100_nm_grains_cm-1": {"50%": 167, "90%": 385}, "percent_of_heat_by_the_lowest_three_branches_in_100_nm_grains": 26, "lattice_thermal_diffusivity_mm2_per_s": 3.3, "isochoric_heat_capacity_MJ_per_m3_K": 2.71, "heat_carriers": {"median_free_path_nm": 6.5, "median_speed_km_per_s": 3.6, "median_lifetime_ps": 1.8, "percent_of_heat_capacity_that_carries_half_the_heat": 6.2}, "frequency_below_which_heat_is_carried_cm-1": {"50%": 144, "90%": 377}, "percent_of_heat_by_frequency_cm-1": {"0 to 50": 11, "50 to 100": 25, "100 to 150": 16, "150 to 200": 17, "200 to 250": 8, "250 to 300": 4, "300 to 350": 4, "350 to 400": 9, "400 to 450": 3, "over 450": 3}, "percent_of_heat_by_branch": {"1": 13, "2": 13, "3": 8, "4": 8, "5": 2, "6": 6, "7 to 30": 50}, "modes_that_carry_the_most_heat": [{"branch": 3, "at": "q = (1/9, 1/9, 1/9)", "equivalent_wavevectors": 8, "frequency_cm-1": 65, "speed_km_per_s": 7.6, "lifetime_ps": 12, "percent_of_heat": 5.5}, {"branch": 4, "at": "q = (1/3, 1/9, 1/9)", "equivalent_wavevectors": 24, "frequency_cm-1": 111, "speed_km_per_s": 5.4, "lifetime_ps": 7.5, "percent_of_heat": 3.9}, {"branch": 1, "at": "q = (1/9, 1/9, 1/9)", "equivalent_wavevectors": 8, "frequency_cm-1": 36, "speed_km_per_s": 4.0, "lifetime_ps": 23, "percent_of_heat": 3.2}, {"branch": 2, "at": "q = (1/9, 1/9, 1/9)", "equivalent_wavevectors": 8, "frequency_cm-1": 36, "speed_km_per_s": 4.0, "lifetime_ps": 23, "percent_of_heat": 3.2}, {"branch": 1, "at": "q = (2/9, 0, 0)", "equivalent_wavevectors": 6, "frequency_cm-1": 44, "speed_km_per_s": 4.2, "lifetime_ps": 22, "percent_of_heat": 2.4}, {"branch": 2, "at": "q = (2/9, 0, 0)", "equivalent_wavevectors": 6, "frequency_cm-1": 44, "speed_km_per_s": 4.2, "lifetime_ps": 22, "percent_of_heat": 2.4}, {"branch": 1, "at": "q = (1/3, 1/9, 1/9)", "equivalent_wavevectors": 24, "frequency_cm-1": 66, "speed_km_per_s": 3.5, "lifetime_ps": 11, "percent_of_heat": 2.3}, {"branch": 2, "at": "q = (2/9, 2/9, 0)", "equivalent_wavevectors": 12, "frequency_cm-1": 61, "speed_km_per_s": 3.9, "lifetime_ps": 14, "percent_of_heat": 2.0}], "heat_capacity_weighted_anharmonic_linewidth_percent_of_frequency": 2.0, "cubic_forces_at_classical_thermal_displacements_percent_of_harmonic": 12, "four_phonon_percent_of_heat_carrying_phonons_scattering": 18, "tunnelling_percent_of_conductivity": 8}, "structure": {"cell": {"a": 7.787}, "sites": [["Sr", "8c", 0.25, 0.25, 0.25], ["Al", "4a", 0, 0, 0], ["Nb", "4b", 0.5, 0.5, 0.5], ["O", "24e", 0.2455, 0, 0]], "relaxed_in": "r²SCAN", "starting_structure": "a calculated one from the Alexandria database"}, "ground_state": {"method": "r²SCAN", "program": "dft", "energy_above_hull_meV_per_atom": 0, "magnetic_order": "none"}, "notes_on_the_results": {"notes": ["The conductivity would be 28% higher without four-phonon scattering, and 3% lower in the relaxation-time approximation.", "Our own correction for the longest sound waves, which phono3py's mesh samples poorly, gives 8% of the conductivity.", "The grains' walls are taken to scatter every phonon. The conductivity in grains includes 0.71 W/(m K) of tunnelling, which was calculated again with the walls' scattering added to the modes' widths.", "Tunnelling isn't calculated again for the mean values without four-phonon scattering and with one isotope of each element, but is held at 0.71 W/(m K).", "By the fitted force constants, the lowest optical mode at Γ is 57 cm⁻¹, with 100% of its kinetic energy on O; and the lowest mode of the waves that double the cell, at X, is 99 cm⁻¹, moving the atoms mostly across the wavevector, with 100% of its kinetic energy on O. A mode can be low because its atoms are heavy, so these shares needn't show which atom is held most loosely. But a separate calculation by frozen waves gave 44 cm⁻¹ for the lowest optical mode at Γ. So at least one of the two calculations is off there, and the conductivity may be too.", "A separate calculation of its harmonic spectrum, by frozen waves, found no imaginary mode at its own wavevectors.", "The remaining notes are on the crystal's structure and ground state.", "The crystal's relaxation began in space group I4/m with 10 atoms in the primitive cell, and ended within 0.03 Å of the higher symmetry of space group Fm-3m."]}, "run_times": {"this_property": ["Drawing of randomly displaced supercells: 1 s on 4 vCPUs (AMD EPYC).", "r²SCAN single point, 54 runs: from 11 s (30 atoms, 12 k-points) to 29 s (50 atoms, 2×2×2 k-mesh) on 4 vCPUs (AMD EPYC), summing to 18 min.", "r²SCAN single point, 2 runs (50 atoms, 12 k-points): 10 to 11 s each on 16 vCPUs (AMD EPYC).", "r²SCAN DFPT permittivity and Born charges with their ground state (10 atoms, 4×4×4 k-mesh, further k-points of its own for the field's response): 14 s on 4 vCPUs (AMD EPYC).", "phono3py and FourPhonon, phonon Boltzmann transport with three-phonon scattering and randomly sampled four-phonon processes, after a fit of force constants to given forces (10 atoms, 729 three-phonon q-points): 68 s on 16 vCPUs (AMD EPYC).", "Together these used 97 vCPU-minutes."]}}